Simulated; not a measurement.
{"formula": "VMoO5", "space_group": "Cm", "property": "a calculation that gave no result", "of": {"calculation": "magnetocrystalline anisotropy", "settings": {"functional": "r2SCAN", "self-consistent": false}}, "method": {"name": "magnetocrystalline anisotropy, for the crystal as relaxed in r²SCAN+U (U = 1 eV on V and 2.7 eV on Mo)", "program": "dft"}, "notes": ["The remaining notes are on the crystal's structure and ground state.", "r²SCAN+U can choose the wrong magnetic order, or give one to a crystal that really has none.", "A U can give moments to a compound with one d electron that really has none, as it does the metal SrVO₃, and VO₂, whose ions really pair."], "caution": "The crystal's structure or ground state is in some doubt; see the notes after the results.", "structure": {"cell": {"a": 9.396, "b": 3.748, "c": 6.48, "beta": 131.94}, "sites": [["V", "2a", 0, 0, 0], ["Mo", "2a", 0.1272, 0, 0.675], ["O", "2a", 0.0494, 0, 0.3445], ["O", "2a", 0.2147, 0, 0.1134], ["O", "2a", 0.4149, 0, 0.9339], ["O", "2a", 0.6853, 0, 0.7521], ["O", "2a", 0.916, 0, 0.619]], "relaxed_in": "r²SCAN+U (U = 1 eV on V and 2.7 eV on Mo)", "starting_structure": "a calculated one from the Materials Project"}, "ground_state": {"method": "r²SCAN+U", "program": "dft", "energy_above_hull_meV_per_atom": 64, "magnetic_order": "antiferromagnetic"}, "notes_on_the_results": {"notes": ["The anisotropy is not settled, since second variation couldn't be solved, and self-consistent runs alone aren't made for an order of so low a symmetry. The finest k-mesh has 120 points, with a smearing of 0.05 eV.", "The remaining notes are on the crystal's structure and ground state.", "The crystal lies 64 meV per atom above another structure of this formula, one from our own calculations in space group P4/n.", "Another structure of this formula, one from the Materials Project in space group P4/n, lies 45 meV per atom below the crystal."]}, "run_times": {"this_calculation": ["r²SCAN single point with force-theorem magnetic anisotropy, stopped by an error (14 atoms, 60 k-points, spin-polarised): 31 s on 16 vCPUs (AMD EPYC).", "r²SCAN single point (14 atoms, 60 k-points, spin-polarised): 33 s on 4 vCPUs (AMD EPYC).", "r²SCAN single point (14 atoms, 120 k-points, spin-polarised): 18 s on 16 vCPUs (AMD EPYC).", "pymatgen, Ewald sums of magnetic dipoles: 2 s on 4 vCPUs (AMD EPYC).", "Together these used 15 vCPU-minutes."]}}